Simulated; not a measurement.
{"what": "The least recoil energy that knocks Mg off a surface, as in sputtering and in the ion step of plasma atomic layer etching", "surface": "hydroxylated MgO(111), with 13.1 bridging OH per nm²", "kick": "It's given to the Mg atom, along the outward normal.", "series": "Other records change the material, its ending, the modifier, its coverage, the kicked atoms or the angle.", "method": "Born–Oppenheimer molecular dynamics in plane-wave PAW DFT, with r²SCAN in VASP, a cutoff of 400 eV and no dipole correction. It has Γ alone, Gaussian smearing of 0.08 eV, whose free energy it follows, and the PAW files H, Mg and O.", "search": "The kicked atoms are given one common velocity, and the rest start still, at 0 K. Velocity Verlet moves them on VASP's forces, with no thermostat and a time step that keeps each move under about 0.1 Å. As bonds stretch, the electrons are solved again from spin-polarised starts, and a lower state is taken. A trial near the threshold then goes back to about where that state became the lower. The energy that it still gains is added to the outward motion of the kicked atoms and their ligands. A trial ends once the leading atom has turned back, or has come clear, with whatever it carries, by 2.5 Å more than the covalent radii's sum and at least 4 Å, or by 0.8 Å less once it's over the whole slab and pulled by under 0.2 eV/Å. One that does neither in 1.6 ps or 700 steps, or that nears the slab's next image, counts as not leaving. One that is clear counts as leaving if it has energy to spare. That is its kinetic energy along the normal, less the binding that remains and the numerical drift of the total energy, of which a hot molecule, or one with atoms that weren't kicked, is charged only its rise's share. The binding comes from the slab and the fragment calculated apart, each neutral and as it stands. Kicks are tried until one that takes it off and one that doesn't lie within 6%. That assumes that a stronger kick never does less, which can fail where the atom runs into others or can take them with it. Where that seemed likely, a weaker kick was tried too.", "limits": "This is one site and one direction, and counts only the first flight. What leaves is taken to be neutral, and the electrons stay in their lowest state that was found. Their total spin is free to change, which a real flight may be too quick for, and would then cost more. There are no vibrations, which would spread the threshold, and no spin–orbit coupling, which would lower it for a heavy open-shell atom. It isn't the ion energy at which sputtering begins, since an ion passes on only part of its energy, and that has to be turned outwards.", "check_against_measurements": "Three thresholds in r²SCAN were checked against electron-beam damage. A threshold's largest part is the energy to free an atom, which was checked by 24 elements' cohesive energies, without zero-point or spin–orbit terms. In r²SCAN those are a mean of 0.36 eV (6%) off, and the differences between elements 0.51 eV (25%), of which 94% have the right sign. The three thresholds meet the marks that were set beforehand, and those differences miss theirs, of 20%. Neither check has a surface of this sort, so it's unchecked.", "slab": "Mg₃₆H₂₄O₄₈, over 91 Å². The slab was cut from the bulk crystal, with 3 layers of Mg, of which the lowest is held. Both its outer planes are of OH. Its lattice is r²SCAN+rVV10's, from our DFT code. Its free atoms were relaxed in r²SCAN in VASP, to a largest force of 0.02 eV/Å.", "threshold_in_r²SCAN": {"eV": 21.5, "between_eV": [20.9, 22.13], "found": "as the middle of those two kicks, to within 2.9%", "the_Mg_leaves_just_above_it_as": "Mg", "ratio_to_the_frozen_removal_energy": 1.77}, "doubts": ["Some of these results are doubtful; see the notes after them."], "the_kicked_atoms": {"about": "In r²SCAN, before the kick. Bonds are judged by distance, up to 1.25 times the covalent radii's sum, but none is counted between a compound's cations, and only one for an H on a non-metal. Bader's charges scatter by about 0.1 e between like atoms.", "kicked_mass_Da": 24.3, "depth_of_the_Mg_under_the_highest_atom_Å": 2.02, "bonds_to_the_rest_Å": {"Mg–O": [2.01, 2.02, 2.02, 2.1, 2.1, 2.1]}, "in_the_way": "Going straight, a kicked Mg would pass 1.71 Å from O 87. They're 2.01 Å apart at rest, and their covalent radii sum to 2.07. So it probably has to squeeze past, and the threshold may not be a measure of its bonds alone.", "Bader_charges_e": {"the_kicked_Mg": 1.67, "mean_of_the_atoms_that_hold_it": {"O": -1.56}}, "the_slab's_gap_on_these_k_points_eV": 3.22}, "frozen_removal_energy": {"about": "The energy to take the kicked atoms far away with every atom frozen, theirs and the slab's, as single points on the r²SCAN structure. The slab and the free atoms are each neutral, and each the lowest that a few starting spins led to. The other methods start from r²SCAN's electronic states, and only rVV10 has long-range dispersion. Nothing relaxes, so it's more than a desorption energy.", "eV": {"r²SCAN": 12.16, "r²SCAN+rVV10": 12.32, "PBEsol": 11.42, "RPBE": 10.19, "HSE06": 12.64}, "the_methods": "agree that it costs energy", "spread_eV": 2.45, "spread_%_of_r²SCAN's": 20.1, "moments_in_r²SCAN_μB": {"free Mg": 0, "the slab that is left": 2.0}}, "trials_in_r²SCAN": [{"kick_eV": 17.33, "outcome": "Mg(OH)₃ comes clear, but would fall back", "after_fs": 226, "steps_calculated": 220, "highest_rise_Å": 6.46, "kinetic_energy_along_the_normal_eV": 0.33, "binding_that_remains_eV": 2.87, "spare_eV": -2.7, "gained_by_changes_of_spin_state_eV": 0.04, "drift_of_the_total_energy_%_of_the_kick": 2.7}, {"kick_eV": 19.73, "outcome": "Mg(OH)₃ comes clear, but would fall back", "after_fs": 180, "steps_calculated": 154, "highest_rise_Å": 5.32, "kinetic_energy_along_the_normal_eV": 0.49, "binding_that_remains_eV": 2.87, "spare_eV": -2.46, "gained_by_changes_of_spin_state_eV": 0.04, "drift_of_the_total_energy_%_of_the_kick": 1.0}, {"kick_eV": 20.9, "outcome": "Mg(OH)₃ comes clear, but would fall back", "after_fs": 188, "steps_calculated": 164, "highest_rise_Å": 6.43, "kinetic_energy_along_the_normal_eV": 0.59, "binding_that_remains_eV": 1.78, "spare_eV": -1.18, "gained_by_changes_of_spin_state_eV": 0.03, "drift_of_the_total_energy_%_of_the_kick": -0.1}, {"kick_eV": 22.13, "outcome": "Mg leaves", "after_fs": 93, "steps_calculated": 92, "highest_rise_Å": 6.86, "kinetic_energy_along_the_normal_eV": 2.6, "binding_that_remains_eV": 0.14, "spare_eV": 2.4, "gained_by_changes_of_spin_state_eV": 0.04, "drift_of_the_total_energy_%_of_the_kick": 0.3}, {"kick_eV": 24.82, "outcome": "Mg leaves", "after_fs": 58, "steps_calculated": 73, "highest_rise_Å": 5.68, "kinetic_energy_along_the_normal_eV": 6.66, "binding_that_remains_eV": 0.12, "spare_eV": 6.5, "gained_by_changes_of_spin_state_eV": 0.02, "drift_of_the_total_energy_%_of_the_kick": 0.2}, {"kick_eV": 26.18, "outcome": "Mg leaves", "after_fs": 53, "steps_calculated": 71, "highest_rise_Å": 5.54, "kinetic_energy_along_the_normal_eV": 8.1, "binding_that_remains_eV": 0.12, "spare_eV": 7.94, "gained_by_changes_of_spin_state_eV": 0.03, "drift_of_the_total_energy_%_of_the_kick": 0.1}, {"kick_eV": 27.62, "outcome": "Mg leaves", "after_fs": 50, "steps_calculated": 62, "highest_rise_Å": 5.5, "kinetic_energy_along_the_normal_eV": 9.62, "binding_that_remains_eV": 0.12, "spare_eV": 9.46, "gained_by_changes_of_spin_state_eV": 0.07, "drift_of_the_total_energy_%_of_the_kick": 0.2}], "the_slowest_flight_that_left": {"about": "In r²SCAN, after the kick of 22.13 eV. The rise, the kinetic energy and the pull are along the normal, for the centre of mass of the kicked atoms with any ligands that hung on them, less any that have broken away. Their moment is that within the PAW spheres, which hold only part of it.", "columns": ["fs", "rise_Å", "kinetic_energy_eV", "the_cell's_potential_energy_eV", "pull_back_eV_per_Å", "moment_μB"], "rows": [[4.12, 0.54, 20.51, 1.59, 5.38, 0.0], [8.49, 1.08, 17.63, 3.81, 4.29, 0.0], [12.36, 1.52, 16.18, 3.86, 2.68, 0.0], [17.23, 2.06, 14.44, 3.98, 4.1, 0.0], [21.49, 2.5, 12.36, 5.76, 5.25, 0.0], [27.23, 3.03, 9.5, 9.9, 5.15, 0.0], [33.73, 3.56, 7.46, 11.28, 3.15, 0.15], [40.17, 4.04, 6.1, 12.27, 2.77, 0.17], [48.38, 4.57, 4.78, 13.67, 2.01, 0.12], [55.83, 5.01, 4.02, 14.88, 1.46, 0.11], [66.33, 5.58, 3.32, 16.44, 1.06, 0.09], [75.33, 6.02, 2.92, 17.23, 0.68, 0.06], [85.83, 6.52, 2.69, 16.84, 0.31, 0.03]], "hardest_pull_eV_per_Å": 5.8, "at_a_rise_of_Å": 0.72, "as_Mg_comes_clear": {"angle_from_the_normal_deg": 0, "kinetic_energy_of_its_sideways_motion_eV": 0.0, "kinetic_energy_of_the_slab_eV": 2.59, "largest_move_of_an_atom_of_the_slab_Å": 1.82}}, "least_energy_of_a_particle_that_could_give_the_kick": {"about": "By the kinematics of one elastic head-on collision, from the r²SCAN threshold. They hold only for one direct hit from behind the atom, as by an electron that has crossed a thin foil, and aren't thresholds for a plasma's ions.", "an_ion_eV": {"He": 44.3, "Ne": 21.7, "Ar": 22.9, "Kr": 30.9, "Xe": 40.8}, "an_electron_keV": 199.0}, "tests_of_the_method": {"The frozen removal energy in r²SCAN on a shifted 2×2 mesh": {"eV": 12.19, "difference_eV": 0.03, "difference_%": 0.2}, "The whole search in PBEsol, on the slab relaxed in it at the same lattice": {"eV": 19.93, "difference_eV": -1.59, "difference_%": -7.4, "between_eV": [19.39, 20.46]}, "The whole search in RPBE, on the slab relaxed in it at the same lattice": {"eV": 19.32, "difference_eV": -2.19, "difference_%": -10.2, "between_eV": [18.81, 19.84]}}, "structure": {"about": "In Å, with atoms counted from 0.", "cell": [[10.276, 0.0, 0.0], [-5.138, 8.899, 0.0], [0.0, 0.0, 22.9]], "symbols": ["H", "H", "H", "H", "H", "H", "H", "H", "H", "H", "H", "H", "O", "O", "O", "O", "O", "O", "O", "O", "O", "O", "O", "O", "Mg", "Mg", "Mg", "Mg", "Mg", "Mg", "Mg", "Mg", "Mg", "Mg", "Mg", "Mg", "O", "O", "O", "O", "O", "O", "O", "O", "O", "O", "O", "O", "Mg", "Mg", "Mg", "Mg", "Mg", "Mg", "Mg", "Mg", "Mg", "Mg", "Mg", "Mg", "O", "O", "O", "O", "O", "O", "O", "O", "O", "O", "O", "O", "Mg", "Mg", "Mg", "Mg", "Mg", "Mg", "Mg", "Mg", "Mg", "Mg", "Mg", "Mg", "O", "O", "O", "O", "O", "O", "O", "O", "O", "O", "O", "O", "H", "H", "H", "H", "H", "H", "H", "H", "H", "H", "H", "H"], "positions": [[-1.714, 5.932, 2.0], [-1.714, 8.898, 2.0], [0.854, 1.482, 2.0], [0.854, 4.449, 2.0], [0.854, 7.415, 2.0], [3.423, 2.966, 2.0], [3.423, 5.932, 2.0], [3.424, 8.898, 2.0], [5.992, 1.482, 2.0], [5.992, 4.449, 2.0], [5.992, 7.415, 2.0], [8.561, 2.966, 2.0], [-1.714, 5.929, 2.954], [-1.714, 8.896, 2.954], [0.855, 1.48, 2.954], [0.855, 4.446, 2.954], [0.855, 7.412, 2.954], [3.424, 2.963, 2.954], [3.424, 5.929, 2.954], [3.424, 8.896, 2.954], [5.993, 1.48, 2.954], [5.993, 4.446, 2.954], [5.993, 7.412, 2.954], [8.562, 2.963, 2.954], [7.705, 4.446, 4.016], [-2.57, 7.413, 4.016], [5.136, 8.896, 4.016], [-0.002, 2.963, 4.016], [-0.002, 5.93, 4.016], [2.567, 1.48, 4.016], [2.567, 4.446, 4.016], [2.567, 7.413, 4.016], [-0.002, 8.896, 4.016], [5.136, 2.963, 4.016], [5.136, 5.93, 4.016], [7.705, 1.48, 4.016], [-0.858, 4.446, 5.235], [-0.858, 7.413, 5.234], [-3.427, 8.896, 5.235], [1.711, 2.963, 5.235], [1.711, 5.93, 5.235], [4.28, 1.48, 5.235], [4.28, 4.446, 5.235], [4.28, 7.413, 5.235], [1.711, 8.896, 5.235], [6.849, 2.963, 5.235], [6.849, 5.93, 5.235], [9.418, 1.48, 5.235], [-1.714, 5.93, 6.447], [-1.714, 8.896, 6.447], [0.854, 1.48, 6.448], [0.855, 4.446, 6.448], [0.855, 7.412, 6.448], [3.424, 2.963, 6.448], [3.424, 5.929, 6.448], [3.423, 8.895, 6.448], [5.993, 1.48, 6.447], [5.993, 4.446, 6.447], [5.993, 7.413, 6.448], [8.562, 2.963, 6.447], [7.705, 4.446, 7.66], [-2.57, 7.413, 7.66], [5.136, 8.896, 7.661], [-0.002, 2.963, 7.661], [-0.002, 5.93, 7.66], [2.567, 1.48, 7.66], [2.567, 4.446, 7.661], [2.567, 7.412, 7.661], [-0.001, 8.896, 7.659], [5.136, 2.963, 7.66], [5.137, 5.93, 7.66], [7.705, 1.48, 7.66], [-0.858, 4.446, 8.878], [-0.858, 7.413, 8.877], [-3.426, 8.896, 8.878], [1.711, 2.963, 8.879], [1.711, 5.93, 8.879], [4.28, 1.48, 8.876], [4.281, 4.446, 8.878], [4.28, 7.413, 8.879], [1.711, 8.896, 8.877], [6.849, 2.963, 8.877], [6.849, 5.93, 8.878], [9.417, 1.48, 8.878], [-1.714, 5.93, 9.939], [-1.714, 8.896, 9.939], [0.855, 1.48, 9.94], [0.854, 4.447, 9.939], [0.855, 7.414, 9.939], [3.425, 2.962, 9.939], [3.425, 5.929, 9.94], [3.422, 8.896, 9.939], [5.993, 1.48, 9.939], [5.993, 4.446, 9.939], [5.994, 7.412, 9.939], [8.561, 2.963, 9.939], [-1.719, 5.933, 10.896], [3.427, 0.001, 10.896], [0.85, 1.477, 10.897], [0.852, 4.449, 10.897], [0.852, 7.419, 10.896], [3.428, 2.957, 10.897], [3.428, 5.926, 10.897], [3.412, 8.896, 10.897], [5.988, 1.48, 10.897], [5.991, 4.442, 10.897], [-4.28, 7.413, 10.897], [8.555, 2.962, 10.896]], "held_atoms": [0, 1, 2, 3, 4, 5, 6, 7, 8, 9, 10, 11, 12, 13, 14, 15, 16, 17, 18, 19, 20, 21, 22, 23, 24, 25, 26, 27, 28, 29, 30, 31, 32, 33, 34, 35], "kicked_atoms": [72], "direction_of_the_kick": [0, 0, 1], "moves_of_over_0.2_Å_by_the_end_of_the_trial_at_22.13_eV": {"Mg 72": [-0.01, 0.0, 6.86], "O 84": [-0.18, 0.33, 1.78], "O 86": [-0.08, 0.15, 0.17], "O 87": [0.39, 0.0, 1.77], "O 88": [-0.08, -0.14, 0.17], "O 93": [0.16, 0.0, 0.17], "O 95": [-0.18, -0.34, 1.77], "H 96": [-0.6, 1.15, 1.15], "H 97": [0.15, 0.13, 0.01], "H 98": [-0.07, 0.11, 0.17], "H 99": [1.29, 0.13, 1.21], "H 100": [-0.04, -0.12, 0.17], "H 101": [0.04, -0.2, 0.01], "H 103": [0.17, -0.17, 0.0], "H 104": [-0.18, 0.1, 0.01], "H 105": [0.12, -0.02, 0.17], "H 106": [-0.21, -0.07, 0.0], "H 107": [-0.71, -1.07, 1.22]}}, "notes_on_the_results": {"doubts": ["At 20.9 eV, Mg(OH)₃ came clear with no moment, though it has an odd number of electrons when neutral. So it's probably an ion there, and the binding that remains, 1.78 eV (9% of the kick), includes the cost of making it neutral. As an ion, it may leave after a weaker kick."]}, "run_times": ["r²SCAN relaxation in VASP (108 atoms): 171 s on 32 vCPUs (AMD EPYC).", "single point in VASP (r²SCAN), 11 runs (101 to 108 atoms): 71 to 1,309 s each on 32 vCPUs (AMD EPYC, Intel Xeon).", "single points of a free atom or molecule in VASP, in several spin states (r²SCAN), 4 runs (1 to 7 atoms): 22 to 736 s each on 16 vCPUs (AMD EPYC).", "a leg of a r²SCAN trajectory in VASP, 17 runs (108 atoms): 921 to 4,831 s each on 32 vCPUs (AMD EPYC, Intel Xeon).", "PBEsol relaxation in VASP (108 atoms): 106 s on 32 vCPUs (AMD EPYC).", "a leg of a PBEsol trajectory in VASP, 7 runs (108 atoms): 316 to 5,265 s each on 32 vCPUs (AMD EPYC, Intel Xeon).", "single point in VASP (PBEsol), 5 runs (101 to 107 atoms): 96 to 721 s each on 32 vCPUs (AMD EPYC, Intel Xeon).", "single points of a free atom or molecule in VASP, in several spin states (PBEsol), 3 runs (1 to 7 atoms): 14 to 643 s each on 16 vCPUs (AMD EPYC).", "RPBE relaxation in VASP (108 atoms): 365 s on 32 vCPUs (Intel Xeon).", "a leg of a RPBE trajectory in VASP, 5 runs (108 atoms): 2,808 to 4,467 s each on 32 vCPUs (AMD EPYC, Intel Xeon).", "single point in VASP (RPBE), 5 runs (101 to 107 atoms): 96 to 816 s each on 32 vCPUs (AMD EPYC, Intel Xeon).", "single points of a free atom or molecule in VASP, in several spin states (RPBE), 4 runs (1 to 7 atoms): 14 to 386 s each on 16 vCPUs (AMD EPYC, Intel Xeon).", "single points in VASP (r²SCAN, r²SCAN+rVV10, PBEsol, RPBE), 2 runs (107 to 108 atoms): 121 to 263 s each on 32 vCPUs (Intel Xeon).", "single points of a free atom or molecule in VASP, in several spin states (r²SCAN, r²SCAN+rVV10, PBEsol, RPBE) (1 atoms): 121 s on 16 vCPUs (Intel Xeon).", "r²SCAN single point in VASP, with Bader's charges by critic2 (108 atoms): 79 s on 32 vCPUs (Intel Xeon).", "single points in VASP (r²SCAN, HSE06), 2 runs (107 to 108 atoms): 225 to 528 s each on 32 vCPUs (AMD EPYC, Intel Xeon).", "single points of a free atom or molecule in VASP, in several spin states (r²SCAN, HSE06) (1 atoms): 31 s on 16 vCPUs (AMD EPYC)."]}